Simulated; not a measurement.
{"formula": "PuGa6", "space_group": "P4/nbm", "property": "surface energy and work function", "of": {"face": "(1 0 0)", "terminations": ["2 Ga, with 2 Ga at 0.50 Å beneath it as cut", "PuGa2, with 2 Ga at 1.23 Å beneath it as cut"]}, "method": {"name": "r²SCAN on a slab", "program": "dft"}, "notes": ["The cut breaks 17.6 Ga–Ga (2.57 to 3.01 Å) and 17.6 Pu–Ga (3.17 to 3.61 Å) bonds per nm², for the two new faces together.", "The slab's two sides differ, so its energy and stress are their means, and any pair of numbers is in the order of the terminations.", "The slab is bare and stoichiometric. A learned potential (PET-OMat) chose its cut and starting positions, from which r²SCAN relaxed it, with its middle held.", "The values leave out spin–orbit coupling.", "The remaining notes are on the crystal's structure and ground state.", "A partly filled 5f shell has several states in r²SCAN, and a calculation can end in one that is up to 0.1 eV per atom above the lowest, with another gap and another ranking of the magnetic orders. In our tests, r²SCAN's volumes for metals with moments on plutonium ran from 6% too small to 10% too large.", "The ground state's moments on plutonium are the spins alone, without the orbital moments that spin–orbit coupling brings. The real moments on plutonium, and their order, may be quite different, and in many such metals they vanish.", "DFT can miss strong correlation in the 5f bands of plutonium, so the real states at the Fermi level may be quite different.", "r²SCAN can give a metal moments that are too large, or that the real one lacks, and can choose the wrong order."], "caution": "Some of these results are doubtful; see the notes after them.", "structure": {"origin_choice": 2, "cell": {"a": 5.944, "c": 7.66}, "sites": [["Pu", "2c", 0.75, 0.25, 0], ["Ga", "4g", 0.25, 0.25, 0.1583], ["Ga", "8m", 0.0424, 0.9576, 0.3456]], "relaxed_in": "r²SCAN", "starting_structure": "a measured one from the Crystallography Open Database", "slab": {"atoms": 28, "thickness_A": 11.9, "surface_cell": {"a": 5.94, "b": 7.66, "gamma": 90.0}}}, "values": {"mean_surface_energy_J_per_m2": null, "work_function_eV": null}, "ground_state": {"method": "r²SCAN", "program": "dft", "energy_above_hull_meV_per_atom": 0, "magnetic_order": "antiferromagnetic"}, "notes_on_the_results": {"notes": ["The slab, or the cell that it's set against, may not have kept the crystal's state of spins and orbitals. So its figures are unreliable, and none is given as a value."], "on_the_method": {"known_error": "None applies, since it gives no value."}}, "run_times": {"this_property": ["The learned potential PET-OMat, first guess at the structure, which DFT may not use (14 atoms): 9 s on 4 vCPUs (Intel Xeon).", "The learned potential PET-OMat, screening and relaxations of candidate slabs, 3 runs (at most 96 atoms): from 92 s (1 face) to 8.3 min (12 faces) on 16 vCPUs (AMD EPYC), summing to 12 min.", "r²SCAN relaxation in a fixed cell, with its SCF unconverged, 4 runs (spin-polarised, cell with vacuum): from 36 min (28 atoms, 35 k-points) to 2.3 h (56 atoms, 21 k-points) on 16 vCPUs (Intel Xeon), summing to 5.4 h.", "r²SCAN relaxation in a fixed cell, out of memory (56 atoms, 21 k-points, spin-polarised, cell with vacuum): 5 s on 32 vCPUs (Intel Xeon).", "r²SCAN relaxation in a fixed cell (28 atoms, 49 k-points, spin-polarised, cell with vacuum, 7 steps): 22 min on 16 vCPUs (Intel Xeon).", "r²SCAN relaxation in a fixed cell, 2 runs (spin-polarised, cell with vacuum, 6 steps): 2.5 h (28 atoms, 35 k-points) and 4.4 h (56 atoms, 21 k-points) on 32 vCPUs (Intel Xeon).", "r²SCAN single point, 4 runs (spin-polarised): from 6.8 min (28 atoms, 100 k-points, cell with vacuum) to 40 min (28 atoms, 440 k-points) on 16 vCPUs (Intel Xeon), summing to 64 min.", "r²SCAN single point, 2 runs (spin-polarised, cell with vacuum): 97 min (56 atoms, 40 k-points) and 2.6 h (28 atoms, 80 k-points) on 32 vCPUs (Intel Xeon).", "r²SCAN single point, with its SCF unconverged (28 atoms, 80 k-points, spin-polarised, cell with vacuum): 30 min on 16 vCPUs (AMD EPYC).", "r²SCAN single point, with its SCF unconverged (56 atoms, 40 k-points, spin-polarised, cell with vacuum): 89 min on 32 vCPUs (Intel Xeon).", "r²SCAN single point, out of memory (56 atoms, 40 k-points, spin-polarised, cell with vacuum): 3 s on 32 vCPUs (Intel Xeon).", "Together these used 522 vCPU-hours.", "These runs were for 4 cuts of its faces together."]}}